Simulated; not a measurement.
{"formula": "Sc3HfAl8", "space_group": "R3m", "property": "surface energy and work function", "of": {"face": "(1 0 -1 1)", "terminations": ["half a plane of Al, with Sc at 0.85 Å, 3 Al at 1.13 Å, Sc at 1.42 Å, Al at 2.27 Å and Hf at 3.12 Å beneath it as cut", "half a plane of Al, with Sc at 0.85 Å, 3 Al at 1.13 Å and Hf at 1.42 Å beneath it as cut"]}, "method": {"name": "r²SCAN on a slab", "program": "dft", "known_error": "In our r²SCAN tests, work functions were 0.2 eV too low on average and up to 0.7 (37 faces of 16 crystals), and five elements' mean surface energies within 21% of measurement; compounds' are untested."}, "notes": ["The surface stress is rough: in our test on one face of a metal, it went from 0.8 to 1.9 N/m with the mesh and the thickness.", "The cut leaves half of one plane on each side, and a face that ends in a whole plane can have very different values.", "The cut breaks 24.5 Sc–Al (3.11 to 3.15 Å), 14.9 Al–Al (2.64 to 2.67 Å), 7.5 Hf–Al (3.11 to 3.12 Å), 4.3 Sc–Sc (3.26 Å) and 2.1 Sc–Hf (3.25 Å) bonds per nm², for the two new faces together.", "The slab's two sides differ, so its energy and stress are their means, and any pair of numbers is in the order of the terminations.", "The slab is bare and stoichiometric. A learned potential (PET-OMat) chose its cut and starting positions, from which r²SCAN relaxed it, with its middle held. A reconstruction may have been missed, and no other thickness was tried.", "The values leave out spin–orbit coupling."], "values": {"mean_surface_energy_J_per_m2": 1.55, "work_function_eV": [3.91, 3.91], "mean_tensile_surface_stress_averaged_over_directions_N_per_m": 1.7, "outer_atoms_move_out_from_slab_middle_A": [{"Al": -0.15}, {"Al": -0.16}]}, "structure": {"cell": {"a": 5.316, "c": 26.062}, "sites": [["Sc", "3a", 0, 0, 0], ["Sc", "3a", 0, 0, 0.125], ["Sc", "3a", 0, 0, 0.5007], ["Hf", "3a", 0, 0, 0.6252], ["Al", "3a", 0, 0, 0.3127], ["Al", "3a", 0, 0, 0.8127], ["Al", "9b", 0.1671, 0.8329, 0.3953], ["Al", "9b", 0.1665, 0.8335, 0.8969]], "relaxed_in": "r²SCAN", "starting_structure": "a calculated one from the Alexandria database", "slab": {"atoms": 72, "thickness_A": 13.6, "surface_cell": {"a": 9.21, "b": 10.63, "gamma": 73.2}}}, "ground_state": {"method": "r²SCAN", "program": "dft", "energy_above_hull_meV_per_atom": 2, "magnetic_order": "none"}, "notes_on_the_results": {"notes": ["Another cut of this face gives 1.52 J/m², as the mean of its two sides."]}, "run_times": {"this_property": ["The learned potential PET-OMat, first guess at the structure, which DFT may not use (12 atoms): 10 s on 4 vCPUs (AMD EPYC).", "The learned potential PET-OMat, screening and relaxations of candidate slabs, 3 runs (at most 112 atoms): from 77 s (1 face) to 4.6 min (12 faces) on 16 vCPUs (AMD EPYC), summing to 7.8 min.", "r²SCAN relaxation in a fixed cell, 5 runs (cell with vacuum): from 17 s (24 atoms, 49 k-points, 4 steps) to 3.2 min (72 atoms, 16 k-points, 6 steps) on 16 vCPUs (Intel Xeon), summing to 6.0 min.", "r²SCAN single point, 9 runs: from 19 s (24 atoms, 121 k-points, cell with vacuum) to 5.4 min (72 atoms, 36 k-points, cell with vacuum) on 16 vCPUs (Intel Xeon), summing to 15 min.", "Together these used 7.7 vCPU-hours.", "These runs were for 5 cuts of its faces together."]}}